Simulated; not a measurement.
{"material": "amorphous SiO₂/largely crystalline HfO₂ with an oxide layer of 50% Ba and 50% Dy", "family": "dipole layers between amorphous silica and largely crystalline hafnia", "design": {"dopant": "Dy", "codopant": "Ba", "share": 50}, "added_cations_1e14_per_cm2": {"Ba": 3.63, "Dy": 3.63}, "method": "Learned potentials made this structure. NEP89 quenched the two films, and PET-MAD relaxed them, and then, with every mass set to 25 u, melted the middle of the stack at 5000 K, held it at 3200 K for 4.5 ps, cooled it to 1400 K in 9 ps and then to 100 K, and relaxed it. r²SCAN in our DFT code at 500 eV (PAW, Γ point, dipole correction) then relaxed it for up to 12 steps, towards 0.12 eV/Å. Atoms tagged 0 stayed where the potentials put them, and those tagged 2 moved as one body. The undoped stacks' and crystalline oxides' values were calculated beforehand in our DFT code, with the same PAW files. A threshold shift is the vacuum step of a blank, which is the same stack with a layer of HfO₂, less this stack's. The learned potential is poor for open 4f shells, so it melted Y in place of Dy, and only the DFT relaxation tells the two apart. There Dy is trivalent, with its 4f electrons held in the core, so their levels are left out of the gap.", "check_against_measurements": "This method missed its check: for six elements, differences between mean shifts were 0.32 V off, where 0.25 was allowed and predicting no change gives 0.44. That supports a large change's direction, and not its size. The other quantities are unchecked. No measured shift was compared for Ba. Measured with Dy alone, in other stacks: about −0.25 V from a 1 nm cap, of which an unknown share reached the interface (Van Elshocht et al., Journal of Vacuum Science and Technology B 27, 209, 2009).", "limits": "There is no silicon channel, gate metal or fixed charge, and the layer was put at the interface by hand. The potentials have no explicit long-range electrostatics. PET-MAD's energies favour large dipoles more than r²SCAN's do, so it probably exaggerates differences between layers. The slab's free faces can set its gap. The melt's height is fixed by an assumed volume for each oxide, which the added thickness mostly repeats.", "note": "This is one small glass. Its step scatters from glass to glass by 0.6 to 1.2 V, depending on the layer, so only the mean of many is a prediction. A state's shares are as our DFT code divides it among the atoms, and another division would give other shares.", "caution": "Some of these results are doubtful; see the notes after them.", "zero_of_the_shifts": "The blank only adds HfO₂ to HfO₂, which should shift nothing, yet its vacuum step lies 0.26 ± 0.05 V from that of the stack with no layer, for an unknown cause. So the zero of these shifts is unsure by about that much, and those from the blank were mostly more negative than the measured ones.", "threshold_shift_of_all_cells_V": {"mean": -0.98, "standard_error": 0.08, "cells": 128, "mean_from_the_stack_with_no_layer": -0.715}, "r2SCAN": {"vacuum_step_hafnia_less_silica_eV": -0.188, "slab_gap_eV": 4.001, "highest_filled_state_shares": {"Si": 0.0, "O": 0.94, "Hf": 0.03, "Ba": 0.0, "Dy": 0.02}, "lowest_empty_state_shares": {"Si": 0.11, "O": 0.64, "Hf": 0.01, "Ba": 0.17, "Dy": 0.07}, "threshold_shift_V": -1.286, "largest_force_left_eV_per_angstrom": 0.09, "dopants": {"Ba": {"effective_coordination_number": 4.55, "oxygen_bond_angstrom": 2.672, "share_of_its_oxygens_on_Si": 0.55, "share_of_its_oxygens_on_Hf": 0.4}, "Dy": {"effective_coordination_number": 5.18, "oxygen_bond_angstrom": 2.249, "share_of_its_oxygens_on_Si": 0.39, "share_of_its_oxygens_on_Hf": 0.56}}, "Si_O_Si_bridges": 44, "oxygens_on_one_Si": 8, "O_O_bonds": 0}, "structure_from_the_learned_potentials": {"cell_angstrom": [10.5, 10.5, 29.0], "elements": "Si Si O O O O O Si O O Si O O O Si O O O Si O O Si Si O O O O Si O O O O Si O Si O Si O Si O O O O O Si O Si Si Si O O Si Si O O O O O O Si O O O O O Si O Si Si O Si O O O O Hf O Hf Hf Hf O O O O O O Hf Hf Hf O O O Hf Hf Hf O O O O O Hf O O O O Hf Hf O O Hf O Hf O O O Hf Hf O O O Hf Hf O O Hf O Hf Hf O Hf O Hf O O O O O O O O O O O O O O Ba Dy Dy Ba Ba O O O Dy Dy O Ba O O O O", "tags": "000111010100000011001001000110110001111011011111100000000101101100010110222122122112112112122112112122221111222212121212121111222122111111112222111111111111111111", "positions_angstrom": [[7.484, 8.54, 6.012], [7.099, 0.85, 6.001], [1.597, 6.34, 5.67], [6.866, 2.505, 10.69], [2.92, 4.912, 12.096], [5.435, 0.553, 11.808], [4.735, 9.194, 8.679], [2.008, 9.308, 11.498], [6.748, 2.186, 5.134], [9.91, 1.786, 11.047], [2.865, 2.581, 6.137], [6.34, 3.605, 7.245], [8.898, 7.745, 6.059], [1.711, 3.65, 5.7], [1.023, 4.974, 6.312], [5.766, 0.5, 6.9], [4.246, 6.785, 10.735], [8.077, 4.472, 11.91], [5.43, 6.338, 5.776], [4.28, 2.982, 5.497], [8.546, 9.919, 11.693], [6.027, 9.98, 8.151], [9.657, 0.68, 7.831], [10.244, 4.415, 9.827], [5.428, 6.012, 7.391], [2.886, 7.628, 7.627], [1.308, 4.886, 7.914], [4.107, 4.022, 12.82], [1.64, 6.236, 10.124], [9.919, 5.189, 6.12], [6.518, 0.262, 9.476], [8.391, 4.917, 14.499], [6.574, 5.019, 8.028], [10.076, 2.051, 8.625], [5.82, 3.424, 5.704], [1.742, 2.606, 10.041], [5.77, 1.364, 10.423], [3.749, 2.426, 12.703], [3.137, 5.679, 10.622], [6.456, 7.503, 5.346], [4.374, 1.923, 9.84], [7.885, 7.017, 12.68], [7.07, 8.876, 7.56], [1.759, 8.164, 12.58], [6.77, 4.091, 11.057], [6.599, 4.893, 9.64], [8.629, 5.595, 13.053], [4.115, 0.85, 12.753], [9.625, 0.148, 10.763], [3.097, 2.569, 7.737], [2.08, 8.963, 5.541], [1.762, 10.338, 6.371], [2.645, 7.499, 6.022], [8.332, 1.097, 7.021], [2.472, 10.2, 7.815], [7.482, 9.965, 5.2], [10.321, 6.966, 8.07], [2.597, 8.908, 10.047], [4.007, 6.961, 5.333], [0.551, 5.693, 9.071], [2.878, 0.04, 12.1], [2.395, 1.121, 5.616], [9.424, 10.252, 9.157], [3.568, 4.438, 9.612], [0.201, 0.15, 6.7], [9.241, 6.435, 6.949], [7.943, 5.784, 7.64], [0.125, 2.798, 9.922], [3.154, 8.936, 8.549], [0.489, 9.854, 11.228], [3.166, 2.908, 9.306], [5.884, 4.93, 5.048], [5.524, 4.226, 21.935], [5.527, 7.726, 21.929], [8.052, 0.733, 22.13], [0.184, 7.767, 19.727], [8.049, 7.731, 22.126], [4.268, 0.726, 23.513], [2.609, 9.631, 18.341], [9.518, 4.228, 23.525], [2.798, 7.723, 22.12], [4.327, 9.176, 19.481], [1.877, 7.674, 18.486], [0.277, 0.739, 21.931], [9.222, 2.522, 20.202], [1.432, 5.906, 20.326], [4.269, 4.224, 23.518], [7.926, 2.479, 18.648], [10.09, 9.547, 16.062], [5.558, 2.478, 23.892], [6.481, 4.065, 18.058], [0.274, 4.226, 21.942], [9.518, 7.729, 23.514], [5.536, 4.412, 19.78], [10.387, 4.319, 19.748], [3.118, 2.472, 23.947], [9.542, 6.137, 19.482], [6.428, 2.485, 20.222], [0.31, 9.481, 23.876], [9.711, 8.403, 17.833], [1.686, 9.477, 22.408], [0.276, 7.725, 21.931], [2.802, 0.729, 22.122], [3.119, 9.474, 23.934], [9.199, 3.837, 18.03], [10.488, 0.754, 19.84], [5.326, 0.51, 19.854], [6.811, 7.927, 18.16], [8.368, 5.984, 23.946], [9.521, 0.73, 23.516], [5.529, 0.736, 21.933], [1.682, 2.476, 22.421], [7.989, 9.871, 16.307], [5.557, 9.477, 23.88], [1.592, 9.318, 16.469], [6.934, 5.979, 22.418], [2.381, 2.512, 18.44], [8.049, 4.23, 22.138], [1.296, 4.292, 18.259], [3.119, 5.979, 23.944], [5.71, 7.693, 19.784], [6.936, 9.481, 22.417], [1.308, 2.496, 20.245], [3.873, 3.874, 18.753], [8.062, 9.527, 18.467], [3.944, 10.266, 16.941], [4.267, 7.724, 23.508], [1.682, 5.974, 22.42], [8.371, 9.48, 23.944], [2.694, 5.803, 18.503], [0.308, 5.981, 23.892], [6.934, 2.48, 22.423], [1.467, 9.61, 20.214], [9.419, 9.466, 20.06], [6.773, 9.488, 20.3], [4.37, 6.203, 19.543], [6.764, 5.948, 20.324], [3.611, 1.173, 19.292], [0.16, 0.701, 15.068], [1.273, 0.778, 18.161], [8.37, 2.479, 23.952], [5.558, 5.978, 23.885], [0.31, 2.476, 23.895], [2.798, 4.225, 22.136], [2.996, 2.467, 16.489], [10.196, 5.967, 12.818], [1.978, 6.323, 14.465], [9.889, 8.171, 12.676], [2.39, 0.599, 15.504], [6.175, 8.193, 11.242], [8.615, 2.362, 14.432], [4.338, 0.324, 14.247], [5.477, 4.294, 11.986], [6.539, 0.675, 18.261], [5.892, 0.256, 16.106], [4.727, 3.825, 16.356], [4.191, 4.482, 14.329], [8.385, 6.056, 17.033], [6.327, 2.275, 15.724], [10.04, 8.134, 14.764], [3.371, 5.696, 16.677], [9.115, 0.847, 18.266]]}, "structure_after_r2SCAN": {"cell_angstrom": [10.5, 10.5, 29.0], "elements": "Si Si O O O O O Si O O Si O O O Si O O O Si O O Si Si O O O O Si O O O O Si O Si O Si O Si O O O O O Si O Si Si Si O O Si Si O O O O O O Si O O O O O Si O Si Si O Si O O O O Hf O Hf Hf Hf O O O O O O Hf Hf Hf O O O Hf Hf Hf O O O O O Hf O O O O Hf Hf O O Hf O Hf O O O Hf Hf O O O Hf Hf O O Hf O Hf Hf O Hf O Hf O O O O O O O O O O O O O O Ba Dy Dy Ba Ba O O O Dy Dy O Ba O O O O", "tags": "000111010100000011001001000110110001111011011111100000000101101100010110222122122112112112122112112122221111222212121212121111222122111111112222111111111111111111", "positions_angstrom": [[7.484, 8.54, 6.012], [7.099, 0.85, 6.001], [1.597, 6.34, 5.67], [6.829, 2.537, 10.701], [2.891, 5.007, 12.004], [5.335, 0.631, 11.814], [4.735, 9.194, 8.679], [1.931, 9.436, 11.441], [6.748, 2.186, 5.134], [9.856, 1.834, 11.02], [2.865, 2.581, 6.137], [6.34, 3.605, 7.245], [8.898, 7.745, 6.059], [1.711, 3.65, 5.7], [1.023, 4.974, 6.312], [5.766, 0.5, 6.9], [4.228, 6.851, 10.605], [8.063, 4.515, 11.891], [5.43, 6.338, 5.776], [4.28, 2.982, 5.497], [8.455, 9.968, 11.624], [6.027, 9.98, 8.151], [9.657, 0.68, 7.831], [10.212, 4.443, 9.798], [5.428, 6.012, 7.391], [2.886, 7.628, 7.627], [1.308, 4.886, 7.914], [4.069, 4.161, 12.776], [1.616, 6.286, 10.082], [9.919, 5.189, 6.12], [6.468, 0.294, 9.477], [8.287, 5.165, 14.462], [6.574, 5.019, 8.028], [10.076, 2.051, 8.625], [5.82, 3.424, 5.704], [1.718, 2.66, 10.031], [5.731, 1.407, 10.423], [3.686, 2.573, 12.685], [3.126, 5.742, 10.533], [6.456, 7.503, 5.346], [4.342, 1.977, 9.842], [7.827, 7.091, 12.514], [7.07, 8.876, 7.56], [1.694, 8.335, 12.566], [6.756, 4.124, 11.06], [6.59, 4.892, 9.627], [8.569, 5.696, 12.974], [3.974, 0.984, 12.685], [9.539, 0.217, 10.727], [3.097, 2.569, 7.737], [2.08, 8.963, 5.541], [1.762, 10.338, 6.371], [2.645, 7.499, 6.022], [8.332, 1.097, 7.021], [2.472, 10.2, 7.815], [7.482, 9.965, 5.2], [10.321, 6.966, 8.07], [2.576, 8.955, 10.041], [4.007, 6.961, 5.333], [0.534, 5.703, 9.056], [2.742, 0.243, 11.955], [2.395, 1.121, 5.616], [9.354, 10.262, 9.13], [3.551, 4.486, 9.544], [0.201, 0.15, 6.7], [9.241, 6.435, 6.949], [7.943, 5.784, 7.64], [0.096, 2.828, 9.917], [3.154, 8.936, 8.549], [0.41, 9.918, 11.131], [3.141, 2.95, 9.295], [5.884, 4.93, 5.048], [5.057, 4.552, 21.77], [5.059, 8.052, 21.764], [7.585, 1.059, 21.965], [-0.243, 8.054, 19.569], [7.582, 8.057, 21.962], [3.801, 1.052, 23.348], [2.194, 9.936, 18.229], [9.05, 4.554, 23.36], [2.331, 8.049, 21.955], [3.889, 9.489, 19.37], [1.47, 7.969, 18.367], [-0.19, 1.065, 21.766], [8.762, 2.871, 20.045], [0.977, 6.196, 20.15], [3.802, 4.55, 23.353], [7.459, 2.788, 18.517], [9.766, 9.749, 15.912], [5.09, 2.804, 23.728], [6.053, 4.401, 17.932], [-0.194, 4.552, 21.777], [9.051, 8.055, 23.349], [5.087, 4.747, 19.647], [9.953, 4.614, 19.566], [2.651, 2.798, 23.782], [9.1, 6.425, 19.302], [5.963, 2.804, 20.066], [-0.158, 9.807, 23.711], [9.307, 8.676, 17.692], [1.219, 9.803, 22.244], [-0.192, 8.051, 21.766], [2.335, 1.055, 21.957], [2.652, 9.8, 23.769], [8.764, 4.077, 17.784], [10.06, 1.072, 19.68], [4.885, 0.82, 19.703], [6.349, 8.299, 17.964], [7.901, 6.31, 23.781], [9.054, 1.056, 23.351], [5.061, 1.062, 21.768], [1.215, 2.802, 22.256], [7.68, 10.201, 16.148], [5.09, 9.803, 23.715], [1.245, 9.581, 16.365], [6.467, 6.305, 22.253], [1.941, 2.808, 18.262], [7.582, 4.556, 21.974], [0.86, 4.595, 18.061], [2.652, 6.305, 23.779], [5.277, 8.018, 19.621], [6.469, 9.807, 22.252], [0.854, 2.823, 20.062], [3.43, 4.17, 18.622], [7.663, 9.842, 18.325], [3.576, 10.556, 16.846], [3.799, 8.05, 23.343], [1.214, 6.3, 22.256], [7.903, 9.806, 23.78], [2.267, 6.096, 18.35], [-0.159, 6.307, 23.727], [6.466, 2.806, 22.258], [1.018, 9.93, 20.054], [8.99, 9.777, 19.9], [6.343, 9.799, 20.137], [3.932, 6.523, 19.389], [6.321, 6.282, 20.153], [3.167, 1.476, 19.134], [-0.125, 0.896, 14.93], [0.837, 1.08, 17.995], [7.903, 2.805, 23.787], [5.09, 6.304, 23.72], [-0.158, 2.802, 23.73], [2.331, 4.551, 21.971], [2.588, 2.738, 16.318], [10.133, 6.071, 12.73], [1.812, 6.382, 14.314], [9.79, 8.271, 12.564], [2.084, 0.818, 15.363], [6.051, 8.333, 11.32], [8.459, 2.675, 14.971], [4.089, 0.427, 14.174], [5.458, 4.382, 11.972], [6.132, 0.972, 18.135], [5.546, 0.476, 16.002], [4.37, 4.055, 16.322], [4.092, 4.712, 14.254], [7.936, 6.374, 16.891], [5.95, 2.517, 15.741], [9.739, 8.317, 14.64], [3.022, 5.964, 16.554], [8.684, 1.179, 18.122]]}, "notes_on_the_results": {"known_limit": "Where our DFT code holds a lanthanide's 4f shell in the core, it uses pslibrary's PAW files with an added f projector. That projector was set by agreement with VASP, so a repeat in VASP isn't wholly independent. "}, "run_times": ["melt and quench of 2 cells with the learned potential PET-MAD, 64 runs (162 atoms): 2,044 to 5,319 s each on 4 vCPUs (AMD EPYC, Intel Xeon).", "r²SCAN relaxation in our DFT code, 128 runs (162 atoms): 120 to 1,355 s each on 16 vCPUs (AMD EPYC, Intel Xeon).", "HSE06 single point in our DFT code, 4 runs (162 atoms): 487 to 841 s each on 16 vCPUs (AMD EPYC)."]}